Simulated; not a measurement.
{"formula": "Zn2SiO4", "space_group": "Pnma", "property": "doping limits", "method": {"name": "r²SCAN supercells of the charged native defects, at one k-point, corrected for their size, and set against HSE06's band edges", "program": "VASP 6.6.1, with our DFT code for the band edges and the permittivity, and pydefect 0.10.1 for the correction", "known_error": "Where two crystals' limits differed by 0.75 eV or more, the one with the lower value had reached the higher measured carrier density in 26 of 26 p-type pairs, mostly against three oxides, and 36 of 47 n-type ones, and in wide gaps the limits can be too hopeful by 0.7 eV or more."}, "notes": ["The limits are from vacancies of Zn, Si and O; the vacancy of a whole SiO₄ ion; interstitial Zn, Si and O; the antisites O on Zn, O on Si, Zn on O, Si on O, Si on Zn and Zn on Si. Net charges are in brackets, with any spin. With its electrons paired, each is taken at its usual charges, or, if it has none, at growing charges of both signs, up to one that is too great for it, and beyond 4 only as far as its ions' full charges lead. Unpaired electrons are tried where one of those states has a level for them. A listed state needn't be the defect's stable one anywhere in the gap, and at a high charge may include carriers that the host traps beside it. No molecular ion was calculated as an interstitial. The supercell has 112 atoms, and its images lie 12.1 Å apart. There, at one mean-value k-point, away from Γ, VASP relaxed 100 defect structures with PBEsol, and then, with r²SCAN, each defect's best at each charge that it held. A relaxation stops, often at its first step in the second functional, once it is predicted to gain under 4 meV more in the first or 8 meV in the second, and that gain is counted. One that runs out of steps may have up to 50 meV left. The size correction (after Kumagai and Oba) uses a static permittivity of 6.2 to 6.8 by axis.", "A limit is the Fermi level at which the first of these native defects costs nothing, and says nothing of whether a dopant dissolves or is shallow.", "The remaining notes are on the crystal's structure and ground state.", "The measured crystal that matches it was made under high pressure, and may be only metastable at normal pressure.", "A real form can lie above another if it is made at high pressure or temperature. DFT can also misrank two forms, as r²SCAN puts rutile above anatase, and hcp Co above bcc.", "The gap in r²SCAN is typically 20 to 30% too narrow, by our tests."], "caution": "Some of these results are doubtful; see the notes after them.", "structure": {"cell": {"a": 10.279, "b": 6.657, "c": 5.064}, "sites": [["Zn", "8d", 0.156, 0.0004, 0.1755], ["Si", "4c", 0.4079, 0.25, 0.1767], ["O", "4c", 0.0606, 0.25, 0.2383], ["O", "4c", 0.3878, 0.25, 0.8567], ["O", "8d", 0.1629, 0.5497, 0.795]], "relaxed_in": "r²SCAN", "starting_structure": "a measured one from the Crystallography Open Database"}, "values": {"host_band_gap_eV": 4.71, "p_type_limit_above_valence_band_eV": 1.54, "n_type_limit_below_conduction_band_eV": -0.54, "growth_for_these_limits": "the best for each doping", "are_only_lower_bounds": true}, "ground_state": {"method": "r²SCAN", "program": "our DFT code", "energy_above_hull_meV_per_atom": 14, "magnetic_order": "none"}, "notes_on_the_results": {"notes": ["Aligned by the mean electrostatic potential, HSE06's valence-band top lies 0.92 eV below r²SCAN's, and its conduction-band bottom 0.41 eV above r²SCAN's, whose gap is 3.37 eV with the supercell's settings. The chemical potentials are bounded by the crystal's competing phases, calculated in our DFT code with r²SCAN at 0 K, and by O₂ at 1000 K and 1 bar, with free energies from CODATA and the NIST-JANAF tables. Any lower form of its own formula is ignored.", "p-type limit: 1.54 eV, counted from the valence-band top into the gap. With the Fermi level there, interstitial Zn (2+) costs nothing. This is in the growth that favours p-type doping most, with chemical potentials, counted from the elements at 0 K, of −2.24 eV for Zn, −6.86 eV for Si and −1.10 eV for O, in equilibrium with O₂ gas at 1000 K and 1 bar and solid SiO₂ from the Materials Project.", "In that growth, with the Fermi level at the valence-band top, the formation energies, in the order in which the donors would pin it, are −3.08 eV for interstitial Zn (2+), −2.14 eV for Si on Zn (2+), −0.65 eV for interstitial Si (4+), −0.58 eV for the SiO₄ vacancy (4+), −0.41 eV for Zn on O (4+), −0.19 eV for the O vacancy (2+), 0.54 eV for Zn on O (3+, spin 1/2), 1.77 eV for Si on O (6+), 2.54 eV for Si on O (5+, spin 1/2), 1.55 eV for the SiO₄ vacancy (3+, spin 1/2), 1.10 eV for Zn on O (2+), 2.57 eV for Si on O (4+), 2.59 eV for interstitial Si (3+, spin 1/2), 1.13 eV for interstitial Zn (+, spin 1/2), 5.38 eV for Si on O (3+, spin 1/2), 7.04 eV for Si on O (2+), 4.65 eV for Zn on O (+, spin 1/2), 5.66 eV for O on Zn (+, spin 1/2) and 6.91 eV for O on Si (+, spin 1/2). Interstitial Zn (2+) has 5 O at 1.97 to 2.31 Å.", "n-type limit: −0.54 eV, counted from the conduction-band bottom into the gap, and so inside the band. Only with the Fermi level there would the Zn vacancy (2−) cost nothing. In a gap this wide, the error in that edge leaves it open whether n-type doping is hindered. This is in the growth that favours n-type doping most, with chemical potentials, counted from the elements at 0 K, of 0.00 eV for Zn, −2.39 eV for Si and −3.34 eV for O, in equilibrium with elemental Zn and solid SiO₂ from the Materials Project.", "In that growth, with the Fermi level at the conduction-band bottom, the formation energies, in the order in which the acceptors would pin it, are 1.07 eV for the Zn vacancy (2−), 2.19 eV for Zn on Si (2−), 2.73 eV for interstitial O (2−), 6.33 eV for the Si vacancy (4−), 7.24 eV for the Si vacancy (3−, spin 1/2), 10.14 eV for O on Si (4−), 5.86 eV for Si on O (2−), 6.08 eV for O on Zn (2−), 10.27 eV for O on Si (3−, spin 1/2), 3.75 eV for interstitial O (−, spin 1/2), 3.83 eV for the Zn vacancy (−, spin 1/2), 3.95 eV for Zn on Si (−, spin 1/2), 11.57 eV for O on Si (2−), 5.98 eV for Si on O (−, spin 1/2), 8.04 eV for O on Zn (−, spin 1/2) and 12.81 eV for O on Si (−, spin 1/2). Around the Zn vacancy (2−), its 4 nearest O (at first 1.96 to 1.98 Å away) move by 0.1 to 0.3 Å outwards.", "HSE06 often falls short in a gap this wide. DD-RSH-CAM, a hybrid whose exact exchange follows the crystal's screening in r²SCAN, puts the band edges 7.1 eV apart, by our DFT code and without spin–orbit coupling. In oxides that is often 0.5 eV or more too wide. With its edges in place of HSE06's, the same defects would give a p-type limit of 3.28 eV and an n-type limit of 0.08 eV. That can't be trusted across so large a difference, but the limits from HSE06 are probably too hopeful.", "O on Zn (2+) and O on Si (2+) are left out, since each doesn't hold that charge here, and takes electrons from the valence band or from distant atoms. O on Zn (4−), O on Zn (3−), O on Si (6−), O on Si (5−), Zn on O (2−), Zn on O (−), Si on O (4−) and Si on O (3−) are left out, since each doesn't hold that charge here, and gives electrons to the conduction band or to distant atoms. Whether a defect holds a charge was tested only in PBEsol or r²SCAN, so a state that is left out might be held with the Fermi level between r²SCAN's band edge and HSE06's. The n-type limit lies beyond r²SCAN's own band edge, so such a state could pin the Fermi level sooner. One of the runs for O on Zn (2−) gave no usable energy, so a cheaper form may have been missed. A hole or an electron in a wide orbital that is made of a band's own states is taken to move with that band's edge from r²SCAN to HSE06. The formation energies above include that change, which is 0.41 eV for interstitial Zn (+, spin 1/2) and 0.41 eV for interstitial Si (3+, spin 1/2).", "The remaining notes are on the crystal's structure and ground state.", "The crystal lies 14 meV per atom above another structure of this formula, a measured one (COD 9007627) in space group R-3."]}, "run_times": {"this_property": ["Our DFT code, r²SCAN single point (28 atoms, 36 k-points): 15 s on 4 vCPUs (AMD EPYC).", "Our DFT code, HSE06 single point (28 atoms, 18 k-points): 49 s on 16 vCPUs (AMD EPYC).", "Our DFT code, r²SCAN single point with band energies (28 atoms, 64 k-points, bands at 4 k-points): 20 s on 4 vCPUs (AMD EPYC).", "Our DFT code, r²SCAN DFPT Γ-point phonons, permittivity and Born charges with their ground state (28 atoms, 36 k-points, further k-points of its own for the field's response): 82 s on 16 vCPUs (AMD EPYC).", "pydefect, finite-size charge corrections, 134 runs: 2 to 4 s each on 4 vCPUs, summing to 5.7 min.", "Our DFT code, r²SCAN DFPT permittivity and Born charges with their ground state (28 atoms, 36 k-points, further k-points of its own for the field's response): 27 s on 16 vCPUs (AMD EPYC).", "Our DFT code, RPA@r²SCAN dielectric matrix at one q-point with its ground state (28 atoms, 2 k-points, 1,446 empty bands, 150 eV screening cutoff): 46 s on 16 vCPUs (AMD EPYC).", "Our DFT code, DD-RSH-CAM single point (28 atoms, 18 k-points): 70 s on 16 vCPUs (AMD EPYC).", "Its runs, timed or not, include those on the perfect crystal, and any on an element, but not those behind its hull of competing phases."]}}